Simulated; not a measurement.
{"material": "amorphous SiO₂/largely crystalline HfO₂ with an oxide layer of 50% B and 50% Mg", "family": "dipole layers between amorphous silica and largely crystalline hafnia", "design": {"dopant": "Mg", "codopant": "B", "share": 50}, "added_cations_1e14_per_cm2": {"B": 3.63, "Mg": 3.63}, "method": "Learned potentials made this structure. NEP89 quenched the two films, and PET-MAD relaxed them, and then, with every mass set to 25 u, melted the middle of the stack at 5000 K, held it at 3200 K for 4.5 ps, cooled it to 1400 K in 9 ps and then to 100 K, and relaxed it. r²SCAN at 500 eV (PAW, Γ point, dipole correction) then relaxed it for up to 12 steps, towards 0.12 eV/Å. Atoms tagged 0 stayed where the potentials put them, and those tagged 2 moved as one body. The undoped stacks' and crystalline oxides' values were calculated beforehand in the DFT code, with the same PAW files. A threshold shift is the vacuum step of a blank, which is the same stack with a layer of HfO₂, less this stack's.", "check_against_measurements": "This method missed its check: for six elements, differences between mean shifts were 0.32 V off, where 0.25 was allowed and predicting no change gives 0.44. That supports a large change's direction, and not its size. The other quantities are unchecked.", "limits": "There is no silicon channel, gate metal or fixed charge, and the layer was put at the interface by hand. The potentials have no explicit long-range electrostatics. PET-MAD's energies favour large dipoles more than r²SCAN's do, so it probably exaggerates differences between layers. The slab's free faces can set its gap. The melt's height is fixed by an assumed volume for each oxide, which the added thickness mostly repeats.", "note": "This is one small glass. Its step scatters from glass to glass by 0.6 to 1.2 V, depending on the layer, so only the mean of many is a prediction. A state's shares are as the DFT code divides it among the atoms, and another division would give other shares.", "zero_of_the_shifts": "The blank only adds HfO₂ to HfO₂, which should shift nothing, yet its vacuum step lies 0.26 ± 0.05 V from that of the stack with no layer, for an unknown cause. So the zero of these shifts is unsure by about that much, and those from the blank were mostly more negative than the measured ones. This layer's mean shift is negative from the blank and positive from the stack with no layer, so the calculation doesn't show which way it moves a threshold.", "threshold_shift_of_all_cells_V": {"mean": -0.23, "standard_error": 0.079, "cells": 127, "mean_from_the_stack_with_no_layer": 0.039}, "r2SCAN": {"vacuum_step_hafnia_less_silica_eV": -0.403, "slab_gap_eV": 4.25, "highest_filled_state_shares": {"O": 0.96, "Si": 0.0, "Hf": 0.04, "Mg": 0.0, "B": 0.0}, "lowest_empty_state_shares": {"O": 0.55, "Si": 0.04, "Hf": 0.35, "Mg": 0.05, "B": 0.02}, "threshold_shift_V": -1.117, "largest_force_left_eV_per_angstrom": 0.103, "dopants": {"B": {"effective_coordination_number": 2.98, "oxygen_bond_angstrom": 1.373, "share_of_its_oxygens_on_Si": 0.09, "share_of_its_oxygens_on_Hf": 0.82}, "Mg": {"effective_coordination_number": 4.15, "oxygen_bond_angstrom": 2.011, "share_of_its_oxygens_on_Si": 0.13, "share_of_its_oxygens_on_Hf": 0.93}}, "Si_O_Si_bridges": 45, "oxygens_on_one_Si": 6, "O_O_bonds": 0}, "structure_from_the_learned_potentials": {"cell_angstrom": [10.5, 10.5, 29.0], "elements": "O Si O Si O O O Si O O Si Si O O Si Si O Si O Si O O O O O O Si O O Si Si O Si O O O O O O O O O Si O Si Si Si Si O O O O O O O O Si Si O O O O Si Si O O Si O O O O Si O O Hf O Hf O O O O O O O Hf Hf O Hf O O O O O O O O O O O Hf O Hf O O O Hf Hf O Hf O Hf O O O O Hf O O O O O Hf Hf Hf O Hf O Hf O O O O O Hf Hf O Hf Hf Hf O Hf O Hf O Mg O B O B Mg O O O Mg O O O O B O Mg B", "tags": "100110101110011100010110001110011100100000011001011110001000101100111110121121111111111222122111222222212111222122212121222111112221211222211122111111111111111111", "positions_angstrom": [[6.176, 0.9, 12.466], [8.084, 5.656, 6.851], [2.458, 1.23, 8.047], [1.379, 2.062, 11.192], [4.153, 6.196, 10.188], [4.621, 7.228, 5.756], [2.208, 2.97, 10.137], [8.967, 0.831, 7.435], [3.829, 6.685, 12.824], [5.956, 8.05, 10.628], [3.369, 3.519, 12.629], [7.81, 8.662, 7.052], [7.625, 8.585, 8.686], [8.271, 6.906, 10.889], [3.136, 6.216, 11.442], [6.629, 9.222, 9.75], [8.011, 5.58, 8.479], [2.859, 3.557, 6.018], [8.404, 7.239, 6.524], [6.965, 7.392, 11.736], [5.014, 1.647, 7.494], [8.602, 0.13, 13.209], [10.336, 2.406, 11.482], [6.356, 9.006, 6.42], [0.539, 3.223, 8.216], [4.599, 8.04, 8.219], [6.207, 2.333, 11.646], [9.283, 4.579, 10.612], [6.354, 6.183, 12.604], [5.016, 5.669, 6.17], [3.93, 6.607, 8.646], [7.533, 10.152, 10.734], [1.242, 7.386, 9.482], [2.706, 4.686, 11.72], [9.648, 1.973, 6.487], [4.716, 5.544, 7.748], [1.428, 0.632, 10.504], [10.43, 6.488, 9.203], [6.643, 5.344, 6.086], [5.637, 10.237, 9.009], [2.336, 6.854, 8.403], [2.965, 3.714, 7.629], [6.07, 1.26, 8.641], [7.672, 3.014, 11.954], [5.151, 6.315, 13.719], [10.417, 3.417, 6.697], [4.815, 8.59, 6.69], [10.047, 9.895, 12.951], [9.85, 0.458, 8.73], [10.075, 9.734, 11.331], [1.841, 8.352, 14.546], [2.884, 4.076, 14.078], [1.846, 7.102, 10.996], [3.967, 4.629, 5.423], [7.546, 1.38, 7.994], [0.984, 8.976, 9.295], [7.3, 10.217, 12.347], [3.644, 0.997, 6.905], [3.87, 9.921, 6.475], [9.304, 4.615, 6.466], [4.908, 3.178, 12.237], [1.226, 3.705, 5.714], [8.98, 5.923, 9.771], [9.228, 3.571, 11.873], [8.76, 9.914, 6.648], [3.258, 1.998, 5.658], [0.218, 10.229, 9.917], [7.114, 8.653, 12.775], [5.996, 2.145, 10.031], [9.831, 4.155, 13.259], [0.519, 0.345, 13.807], [2.073, 2.758, 8.582], [6.478, 0.172, 15.493], [3.212, 9.162, 21.755], [10.378, 1.268, 19.499], [2.857, 2.884, 17.698], [1.46, 8.048, 22.041], [1.222, 7.954, 19.82], [8.576, 7.853, 19.84], [3.862, 1.958, 15.061], [1.008, 10.239, 16.495], [9.878, 10.022, 18.797], [5.564, 2.575, 16.87], [2.15, 4.831, 16.284], [3.179, 1.714, 19.334], [1.021, 3.849, 17.803], [1.75, 0.244, 19.223], [10.21, 0.135, 23.143], [8.459, 4.232, 23.57], [4.958, 4.232, 23.577], [6.624, 8.01, 17.521], [8.462, 1.426, 23.518], [1.462, 9.486, 23.567], [4.911, 2.67, 19.903], [8.623, 2.585, 19.854], [1.372, 5.595, 18.67], [10.209, 9.162, 21.754], [8.459, 9.484, 23.569], [4.959, 6.675, 23.52], [3.211, 5.382, 23.146], [10.207, 1.385, 21.559], [3.212, 0.131, 23.146], [1.457, 6.676, 23.512], [1.007, 2.459, 15.164], [1.456, 1.428, 23.516], [1.105, 9.119, 18.152], [10.221, 6.603, 19.483], [9.995, 7.647, 17.638], [6.71, 0.133, 23.146], [3.212, 3.912, 21.755], [8.458, 2.796, 22.044], [3.37, 9.891, 15.395], [6.706, 3.913, 21.756], [3.212, 1.385, 21.564], [4.96, 9.483, 23.573], [0.819, 4.4, 14.636], [6.704, 6.636, 21.564], [8.667, 10.092, 16.255], [6.707, 9.164, 21.754], [1.347, 2.753, 19.813], [10.21, 6.634, 21.559], [8.458, 8.047, 22.043], [6.708, 5.381, 23.148], [4.753, 0.654, 16.232], [9.53, 4.666, 19.001], [10.262, 1.043, 15.832], [4.565, 5.476, 17.245], [6.045, 6.534, 16.411], [1.463, 4.234, 23.569], [3.211, 6.635, 21.562], [4.963, 1.426, 23.522], [10.102, 4.42, 16.284], [8.461, 6.673, 23.513], [3.98, 3.828, 15.978], [6.333, 2.013, 18.682], [10.211, 3.91, 21.754], [4.96, 8.045, 22.045], [1.462, 2.796, 22.042], [10.211, 5.382, 23.143], [10.311, 2.099, 17.658], [8.131, 9.056, 18.226], [4.512, 0.636, 18.237], [4.959, 2.795, 22.046], [6.708, 1.387, 21.562], [8.118, 3.742, 16.207], [2.536, 8.134, 16.88], [8.584, 3.697, 19.006], [2.408, 2.146, 12.485], [2.566, 8.802, 15.629], [9.525, 6.357, 16.201], [10.167, 8.383, 13.563], [5.359, 7.482, 14.813], [5.19, 4.984, 14.683], [2.301, 1.037, 14.301], [7.734, 5.66, 16.01], [8.268, 1.812, 15.662], [7.557, 3.634, 18.117], [0.365, 6.485, 14.743], [0.646, 7.74, 14.281], [7.233, 0.281, 18.597], [2.803, 6.281, 17.52], [7.741, 0.52, 15.792]]}, "structure_after_r2SCAN": {"cell_angstrom": [10.5, 10.5, 29.0], "elements": "O Si O Si O O O Si O O Si Si O O Si Si O Si O Si O O O O O O Si O O Si Si O Si O O O O O O O O O Si O Si Si Si Si O O O O O O O O Si Si O O O O Si Si O O Si O O O O Si O O Hf O Hf O O O O O O O Hf Hf O Hf O O O O O O O O O O O Hf O Hf O O O Hf Hf O Hf O Hf O O O O Hf O O O O O Hf Hf Hf O Hf O Hf O O O O O Hf Hf O Hf Hf Hf O Hf O Hf O Mg O B O B Mg O O O Mg O O O O B O Mg B", "tags": "100110101110011100010110001110011100100000011001011110001000101100111110121121111111111222122111222222212111222122212121222111112221211222211122111111111111111111", "positions_angstrom": [[6.139, 0.909, 12.436], [8.084, 5.656, 6.851], [2.458, 1.23, 8.047], [1.392, 2.073, 11.21], [4.158, 6.205, 10.183], [4.621, 7.228, 5.756], [2.216, 2.966, 10.134], [8.967, 0.831, 7.435], [3.832, 6.708, 12.802], [5.972, 8.068, 10.632], [3.38, 3.556, 12.634], [7.81, 8.662, 7.052], [7.625, 8.585, 8.686], [8.292, 6.921, 10.881], [3.137, 6.226, 11.432], [6.638, 9.237, 9.751], [8.011, 5.58, 8.479], [2.859, 3.557, 6.018], [8.404, 7.239, 6.524], [6.996, 7.42, 11.732], [5.014, 1.647, 7.494], [8.58, 0.23, 13.17], [10.347, 2.433, 11.471], [6.356, 9.006, 6.42], [0.539, 3.223, 8.216], [4.599, 8.04, 8.219], [6.198, 2.348, 11.636], [9.258, 4.567, 10.576], [6.365, 6.224, 12.596], [5.016, 5.669, 6.17], [3.93, 6.607, 8.646], [7.532, 10.185, 10.719], [1.24, 7.388, 9.482], [2.699, 4.699, 11.698], [9.648, 1.973, 6.487], [4.716, 5.544, 7.748], [1.442, 0.642, 10.514], [10.43, 6.488, 9.203], [6.643, 5.344, 6.086], [5.637, 10.237, 9.009], [2.336, 6.854, 8.403], [2.965, 3.714, 7.629], [6.07, 1.26, 8.641], [7.674, 3.005, 11.941], [5.16, 6.383, 13.703], [10.417, 3.417, 6.697], [4.815, 8.59, 6.69], [10.039, 10.028, 12.931], [9.85, 0.458, 8.73], [10.058, 9.788, 11.319], [1.874, 8.52, 14.504], [2.914, 4.186, 14.054], [1.842, 7.107, 10.991], [3.967, 4.629, 5.423], [7.546, 1.38, 7.994], [0.984, 8.976, 9.295], [7.292, 10.255, 12.331], [3.644, 0.997, 6.905], [3.87, 9.921, 6.475], [9.304, 4.615, 6.466], [4.919, 3.217, 12.232], [1.226, 3.705, 5.714], [8.981, 5.926, 9.767], [9.222, 3.583, 11.854], [8.76, 9.914, 6.648], [3.258, 1.998, 5.658], [0.232, 10.245, 9.915], [7.159, 8.687, 12.759], [5.982, 2.157, 10.019], [9.809, 4.23, 13.214], [0.505, 0.519, 13.733], [2.073, 2.758, 8.582], [6.47, 0.381, 15.395], [3.122, 9.518, 21.649], [10.311, 1.53, 19.425], [2.793, 3.09, 17.629], [1.37, 8.404, 21.935], [1.147, 8.239, 19.726], [8.511, 8.158, 19.736], [3.83, 2.075, 15.077], [1.064, 10.534, 16.406], [9.822, 10.304, 18.661], [5.517, 2.733, 16.862], [2.131, 5.029, 16.222], [3.126, 1.955, 19.272], [0.977, 4.093, 17.732], [1.665, 0.505, 19.174], [10.121, 0.491, 23.038], [8.369, 4.588, 23.464], [4.868, 4.588, 23.471], [6.553, 8.252, 17.433], [8.372, 1.782, 23.413], [1.372, 9.842, 23.462], [4.821, 2.98, 19.812], [8.525, 2.887, 19.752], [1.288, 5.852, 18.583], [10.12, 9.518, 21.648], [8.369, 9.84, 23.464], [4.87, 7.031, 23.414], [3.122, 5.738, 23.04], [10.117, 1.741, 21.453], [3.122, 0.487, 23.04], [1.367, 7.032, 23.407], [1.023, 2.638, 15.118], [1.366, 1.784, 23.41], [1.052, 9.392, 18.07], [10.142, 6.886, 19.392], [9.933, 7.909, 17.531], [6.62, 0.489, 23.04], [3.123, 4.268, 21.649], [8.368, 3.153, 21.938], [3.433, 10.01, 15.386], [6.616, 4.269, 21.65], [3.122, 1.741, 21.458], [4.871, 9.839, 23.467], [0.83, 4.558, 14.563], [6.615, 6.992, 21.458], [8.657, 10.322, 16.157], [6.618, 9.52, 21.648], [1.265, 3.033, 19.716], [10.12, 6.99, 21.454], [8.369, 8.404, 21.938], [6.619, 5.737, 23.042], [4.78, 0.82, 16.244], [9.402, 4.981, 18.885], [10.236, 1.294, 15.795], [4.536, 5.652, 17.21], [6.021, 6.71, 16.388], [1.373, 4.59, 23.464], [3.121, 6.991, 21.456], [4.874, 1.782, 23.416], [10.078, 4.616, 16.179], [8.371, 7.029, 23.408], [3.956, 3.968, 15.97], [6.313, 2.255, 18.705], [10.121, 4.266, 21.648], [4.87, 8.401, 21.939], [1.372, 3.152, 21.936], [10.121, 5.738, 23.037], [10.238, 2.36, 17.587], [8.088, 9.297, 18.096], [4.467, 0.84, 18.256], [4.869, 3.151, 21.94], [6.619, 1.743, 21.456], [8.079, 3.958, 16.061], [2.486, 8.324, 16.853], [8.495, 3.981, 18.872], [2.422, 2.187, 12.498], [2.597, 8.95, 15.599], [9.521, 6.564, 16.103], [10.174, 8.538, 13.576], [5.341, 7.594, 14.751], [5.22, 5.078, 14.686], [2.289, 1.083, 14.374], [7.722, 5.894, 15.932], [8.249, 2.034, 15.512], [7.494, 3.855, 17.964], [0.417, 6.628, 14.657], [0.685, 7.896, 14.242], [7.19, 0.519, 18.493], [2.78, 6.481, 17.478], [7.733, 0.742, 15.667]]}, "run_times": ["melt and quench of 2 cells with the learned potential PET-MAD, 64 runs (162 atoms): 2,674 to 4,575 s each on 4 vCPUs (AMD EPYC, Intel Xeon).", "r²SCAN relaxation, 128 runs (162 atoms): 99 to 1,332 s each on 16 vCPUs (AMD EPYC, Intel Xeon).", "HSE06 single point, 4 runs (162 atoms): 365 to 832 s each on 16 vCPUs (AMD EPYC, Intel Xeon)."]}